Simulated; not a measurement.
{"formula": "AlAs3O9", "space_group": "Cc", "property": "band gap under pressure", "method": {"name": "r²SCAN, from cells of slightly less and more volume with the shape and atoms relaxed, at 0 K", "program": "dft", "known_error": "In our tests of r²SCAN on nine mostly stiff crystals without moments, the gap's dE/d ln V was on average 1.0 eV from the measured one and its dE/dP 7 meV per GPa, though a soft crystal's error per GPa can be many times that."}, "notes": ["The remaining notes are on the crystal's structure and ground state.", "The gap in r²SCAN is typically 20 to 30% too narrow, by our tests."], "caution": "Some of these results are doubtful; see the notes after them.", "structure": {"cell": {"a": 13.337, "b": 6.591, "c": 9.596, "beta": 126.55}, "sites": [["Al", "4a", 0, 0.233, 0], ["As", "4a", 0.1271, 0.1036, 0.8158], ["As", "4a", 0.2391, 0.468, 0.7317], ["As", "4a", 0.3711, 0.0826, 0.681], ["O", "4a", 0.0114, 0.106, 0.8326], ["O", "4a", 0.1123, 0.038, 0.1647], ["O", "4a", 0.145, 0.3515, 0.7758], ["O", "4a", 0.1455, 0.3772, 0.0721], ["O", "4a", 0.2688, 0.2813, 0.6321], ["O", "4a", 0.2768, 0.077, 0.0062], ["O", "4a", 0.3613, 0.4411, 0.4152], ["O", "4a", 0.4064, 0.0384, 0.3544], ["O", "4a", 0.4823, 0.1678, 0.6705]], "relaxed_in": "r²SCAN", "starting_structure": "a calculated one from the Alexandria database"}, "values": {"gap_slope_with_pressure_meV_per_GPa": null, "gap_slope_with_log_volume_eV": null, "least_direct_gap_slope_with_log_volume_eV": -1.57, "hydrostatic_bulk_modulus_GPa": 58.7}, "ground_state": {"method": "r²SCAN", "program": "dft", "energy_above_hull_meV_per_atom": 29, "band_gap_eV": 3.68, "magnetic_order": "none"}, "notes_on_the_results": {"notes": ["With 2% less and more volume (steps of 0.02 in ln V), and the shape and atoms relaxed, the pressure changes by +1.19 and −1.15 GPa, which is a bulk modulus of 58.7 GPa. Each 1% of volume changes a by 0.37%, b by 0.16% and c by 0.37%, and the angles too.", "The r²SCAN gap changes by +33 meV when squeezed and by −41 meV when stretched. Those make no single slope, as the top of the valence bands moves to another k-point when stretched. The squeezed side alone gives a dE/d ln V of −1.65 eV and the stretched side −2.05, and neither counts as a result.", "The least direct gap changes by +28 meV when squeezed and by −34 meV when stretched, so its dE/d ln V is −1.57 eV and its dE/dP is 26.7 meV per GPa."]}, "run_times": {"this_property": ["r²SCAN relaxation in a fixed cell, 7 runs (26 atoms, 120 k-points): from 25 s (2 steps) to 52 s (5 steps) on 16 vCPUs (AMD EPYC), summing to 4.8 min.", "r²SCAN single point with band energies, 3 runs (26 atoms, 36 k-points, bands at 49 k-points): 14 to 17 s each on 16 vCPUs (AMD EPYC), summing to 48 s.", "Together these used 89 vCPU-minutes."]}}